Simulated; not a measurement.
{"formula": "SrMgZn2F8", "space_group": "Cmmm", "property": "band gap under pressure", "method": {"name": "r²SCAN, from cells of slightly less and more volume with the shape and atoms relaxed, at 0 K", "program": "dft", "known_error": "In our tests of r²SCAN on nine mostly stiff crystals without moments, the gap's dE/d ln V was on average 1.0 eV from the measured one and its dE/dP 7 meV per GPa, though a soft crystal's error per GPa can be many times that."}, "notes": ["The remaining notes are on the crystal's structure and ground state.", "The gap of a halide in r²SCAN is typically 25 to 35% too narrow, by our tests."], "structure": {"cell": {"a": 6.693, "b": 7.032, "c": 6.646}, "sites": [["Sr", "2a", 0, 0, 0], ["Mg", "2d", 0, 0, 0.5], ["Zn", "4l", 0, 0.5, 0.2671], ["F", "4i", 0, 0.3315, 0], ["F", "4j", 0, 0.2967, 0.5], ["F", "8o", 0.2068, 0, 0.2885]], "relaxed_in": "r²SCAN", "starting_structure": "a calculated one from the Alexandria database"}, "values": {"gap_slope_with_pressure_meV_per_GPa": 23.2, "gap_slope_with_log_volume_eV": -2.17, "least_direct_gap_slope_with_log_volume_eV": -3.71, "hydrostatic_bulk_modulus_GPa": 93.3}, "ground_state": {"method": "r²SCAN", "program": "dft", "energy_above_hull_meV_per_atom": 78, "band_gap_eV": 5.53, "magnetic_order": "none"}, "notes_on_the_results": {"notes": ["With 2% less and more volume (steps of 0.02 in ln V), and the shape and atoms relaxed, the pressure changes by +1.96 and −1.77 GPa, which is a bulk modulus of 93.3 GPa. Each 1% of volume changes a by 0.33%, b by 0.42% and c by 0.24%.", "The r²SCAN gap changes by +43 meV when squeezed and by −43 meV when stretched, so dE/d ln V is −2.17 eV and dE/dP is 23.2 meV per GPa.", "The least direct gap changes by +74 meV when squeezed and by −75 meV when stretched, so its dE/d ln V is −3.71 eV and its dE/dP is 39.8 meV per GPa."]}, "run_times": {"this_property": ["r²SCAN relaxation in a fixed cell, 6 runs (12 atoms, 256 k-points): from 8 s (2 steps) to 13 s (3 steps) on 16 vCPUs, summing to 59 s.", "r²SCAN single point with band energies, 3 runs (12 atoms, 72 k-points, bands at 42 k-points): 11 to 14 s each on 4 vCPUs (AMD EPYC), summing to 37 s.", "Together these used 18 vCPU-minutes."]}}